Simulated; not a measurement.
{"formula": "Rb3TaPoSe3", "space_group": "R3m", "property": "Bader charges", "method": {"name": "r²SCAN+rVV10, with Bader's analysis of the density", "program": "our DFT code", "known_error": "In our tests on over 100 crystals, our DFT code's and VASP's mean charges of an element differed by 0.01 e in the median, and by about 0.3 e at most, in perchlorates, where our DFT code's match a calculation with all the electrons."}, "notes": ["A Bader charge is not an oxidation state: in a salt it's usually smaller, and in an alloy it also counts how the atoms share the space.", "Our own script averages the atoms' charges, and gives any maximum of the density on a bond between two like atoms of a non-metal or metalloid to those atoms.", "The values leave out spin–orbit coupling.", "The remaining notes are on the crystal's structure and ground state.", "Nearly all the compounds of Po from which the hull is built are copies of like elements' compounds, so a missing competing phase is likelier than usual.", "Without spin–orbit coupling, the gap in r²SCAN+rVV10 of a compound of Pb, Bi or Po can be far wider than the real one, as it is in PbTe and Bi₂Te₃.", "With spin–orbit coupling a gap in r²SCAN+rVV10 is usually too narrow, so it needn't be nearer the real one than the gap without."], "structure": {"cell": {"a": 11.247, "c": 8.173}, "sites": [["Rb", "9b", 0.1478, 0.8522, 0], ["Ta", "3a", 0, 0, 0.6233], ["Po", "3a", 0, 0, 0.286], ["Se", "9b", 0.218, 0.782, 0.3899]], "relaxed_in": "r²SCAN+rVV10", "starting_structure": "a guess, made by putting other elements into another crystal's structure, with its cell estimated from like compounds, by learned potentials and a fit to DFT's volumes"}, "values": {"mean_charges_e": {"Rb": 0.8, "Ta": 1.74, "Po": -1.01, "Se": -1.04}, "mean_basin_volumes_Å3": {"Rb": 30.2, "Ta": 17.3, "Po": 55.1, "Se": 45.0}}, "ground_state": {"method": "r²SCAN+rVV10", "program": "our DFT code", "energy_above_hull_meV_per_atom": 37, "magnetic_order": "none"}, "run_times": {"this_property": ["Our DFT code, r²SCAN+rVV10 single point with Bader charges (8 atoms, 175 k-points): 34 s on 4 vCPUs (Intel Xeon)."]}}